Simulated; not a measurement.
{"formula": "K3Sr2UTe6", "space_group": "C2/m", "property": "electric field gradients and quadrupole couplings", "method": {"name": "r²SCAN+rVV10", "program": "dft", "known_error": "In our tests on 74 crystals, none a known magnet or with a U, 83 quadrupole couplings lay typically 10% from the measured ones, but small ones can be far off, and in four salts with nearly degenerate d orbitals Fe's Mössbauer splittings were mostly 1.6 to 3 times too large."}, "notes": ["The gradients are for atoms at rest. Vzz is the tensor's principal value of largest size. A coupling is the size of eQVzz/h, for the isotope's tabulated quadrupole moment Q (Stone, IAEA, INDC(NDS)-0833, 2021). A site's number counts its element's sites in the structure's order.", "Spin–orbit coupling is left out, which can move the gradients at and beside U and Te. In our tests it moved some heavy elements' by next to nothing, and Bi's in Bi₂Se₃ by over half.", "The gradients are those of the magnetic state, whose order, uneven filling of the orbitals or slight distortion can give a site a gradient or an asymmetry that the structure's symmetry forbids. Where it makes a site's atoms differ, the largest is given. An NQR line leaves out the hyperfine field of that order, which would split it.", "The remaining notes are on the crystal's structure and ground state.", "A partly filled 5f shell has several states in r²SCAN, and a calculation can end in one that is up to 0.1 eV per atom above the lowest, with another gap and another ranking of the magnetic orders.", "The ground state's moments on uranium are the spins alone, without the orbital moments that spin–orbit coupling brings. The real moments on uranium, and their order, may be quite different, or they may vanish.", "With moments on an open 5f shell, the gap in r²SCAN+rVV10 was typically one to two thirds of HSE06's in our tests, both without spin–orbit coupling, which may narrow them.", "r²SCAN+rVV10 can choose the wrong magnetic order, or give one to a crystal that really has none."], "caution": "Some of these results are doubtful; see the notes after them.", "values": {"sites": {"K1": {"Vzz_1e21_V_per_m2": 1.36, "asymmetry": 0.92, "Vzz_axis": "towards a neighbouring Te", "isotope": "39K", "quadrupole_coupling_size_MHz": 1.99, "highest_NQR_line_MHz": 1.13}, "K2": {"Vzz_1e21_V_per_m2": -0.89, "asymmetry": 0.04, "Vzz_axis": "at 22° to its shortest bond (to Te)", "isotope": "39K", "quadrupole_coupling_size_MHz": 1.29, "highest_NQR_line_MHz": 0.647}, "Sr": {"Vzz_1e21_V_per_m2": 1.15, "asymmetry": 0.17, "isotope": "87Sr", "quadrupole_coupling_size_MHz": 8.48, "highest_NQR_line_MHz": 1.41}, "U": {"Vzz_1e21_V_per_m2": null}, "Te1": {"Vzz_1e21_V_per_m2": 6.85, "asymmetry": 0.27}, "Te2": {"Vzz_1e21_V_per_m2": 7.04, "asymmetry": 0.21}}}, "structure": {"cell": {"a": 8.08, "b": 13.975, "c": 8.478, "beta": 108.58}, "sites": [["K", "2a", 0, 0, 0], ["K", "4g", 0, 0.3253, 0], ["Sr", "4h", 0, 0.1656, 0.5], ["U", "2d", 0, 0.5, 0.5], ["Te", "4i", 0.2696, 0, 0.719], ["Te", "8j", 0.2254, 0.3467, 0.7171]], "relaxed_in": "r²SCAN+rVV10", "starting_structure": "a calculated one from the Alexandria database"}, "ground_state": {"method": "r²SCAN+rVV10", "program": "dft", "energy_above_hull_meV_per_atom": 0, "magnetic_order": "antiferromagnetic"}, "notes_on_the_results": {"notes": ["In 10²¹ V/m², Vzz comes out as −1.39 (asymmetry 0.30) at U. That isn't given as a value, since the f shell may be partly filled, and this calculation can't be relied on for which of its orbitals are filled.", "Where the asymmetry is near 1, Vzz's sign and axis say little."]}, "run_times": {"this_property": ["r²SCAN+rVV10 single point with electric field gradients (24 atoms, 48 k-points, spin-polarised): 6.0 min on 16 vCPUs (Intel Xeon)."]}}